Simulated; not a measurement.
{"formula": "Ta5VC6", "space_group": "C2/m", "property": "electric field gradients and quadrupole couplings", "method": {"name": "r²SCAN", "program": "dft", "known_error": "In our tests on 74 crystals, none a known magnet or with a U, 83 quadrupole couplings lay typically 10% from the measured ones, but small ones can be far off, and in four salts with nearly degenerate d orbitals Fe's Mössbauer splittings were mostly 1.6 to 3 times too large."}, "notes": ["The gradients are for atoms at rest. Vzz is the tensor's principal value of largest size. A coupling is the size of eQVzz/h, for the isotope's tabulated quadrupole moment Q (Stone, IAEA, INDC(NDS)-0833, 2021). A site's number counts its element's sites in the structure's order.", "Spin–orbit coupling is left out, which can move the gradients at and beside Ta. In our tests it moved some heavy elements' by next to nothing, and Bi's in Bi₂Se₃ by over half.", "The remaining notes are on the crystal's structure and ground state.", "r²SCAN can give a metal moments that are too large, or that the real one lacks, and can choose the wrong order."], "caution": "Some of these results are doubtful; see the notes after them.", "values": {"sites": {"Ta1": {"Vzz_1e21_V_per_m2": -1.5, "asymmetry": 0.46, "isotope": "181Ta", "quadrupole_coupling_size_MHz": 115, "highest_NQR_line_MHz": 24.1}, "Ta2": {"Vzz_1e21_V_per_m2": 0.99, "asymmetry": 0.93, "isotope": "181Ta", "quadrupole_coupling_size_MHz": 76.2, "highest_NQR_line_MHz": 14.8}, "Ta3": {"Vzz_1e21_V_per_m2": 0.63, "asymmetry": 0.94, "isotope": "181Ta", "quadrupole_coupling_size_MHz": 48.6, "highest_NQR_line_MHz": 9.43}, "V": {"Vzz_1e21_V_per_m2": 0.86, "asymmetry": 0.64, "Vzz_axis": "at 19° to its shortest bond (to C)", "isotope": "51V", "quadrupole_coupling_size_MHz": 1.08, "highest_NQR_line_MHz": 0.221}, "C1": {"Vzz_1e21_V_per_m2": 0.53, "asymmetry": 0.26}, "C2": {"Vzz_1e21_V_per_m2": 0.54, "asymmetry": 0.16}}}, "structure": {"cell": {"a": 5.424, "b": 9.405, "c": 5.418, "beta": 109.38}, "sites": [["Ta", "2a", 0, 0, 0], ["Ta", "4g", 0, 0.337, 0], ["Ta", "4h", 0, 0.1658, 0.5], ["V", "2d", 0, 0.5, 0.5], ["C", "4i", 0.2518, 0, 0.7478], ["C", "8j", 0.2488, 0.3339, 0.7489]], "relaxed_in": "r²SCAN", "starting_structure": "a calculated one from the Alexandria database"}, "ground_state": {"method": "r²SCAN", "program": "dft", "energy_above_hull_meV_per_atom": 19, "magnetic_order": "antiferromagnetic"}, "notes_on_the_results": {"notes": ["By Löwdin's projections, V's d orbitals hold 3.73 electrons, and dxy + dx²−y² − (dxz + dyz)/2 − dz² is +0.06, with z along the axis of Vzz. These counts move charge from anions to cations, so they compare only between sites with like neighbours, and to about 0.03 electron. A positive imbalance makes Vzz more positive, but uneven p orbitals, which aren't counted, often outweigh it.", "At Ta1, Ta2, Ta3, C1 and C2, a coarser mesh of k-points may change the gradient by up to a quarter, or by 0.04 × 10²¹ V/m² where it is small.", "The gradients are those of the magnetic state, whose order, uneven filling of the orbitals or slight distortion can give a site a gradient or an asymmetry that the structure's symmetry forbids. Where it makes a site's atoms differ, the largest is given. Vzz runs from +0.52 to +0.54 at C2. An NQR line leaves out the hyperfine field of that order, which would split it.", "Where the asymmetry is near 1, Vzz's sign and axis say little."]}, "run_times": {"this_property": ["r²SCAN single point with electric field gradients, 2 runs (24 atoms, spin-polarised): 84 s (360 k-points) and 2.4 min (756 k-points) on 16 vCPUs (AMD EPYC).", "r²SCAN single point (24 atoms, 400 k-points, spin-polarised): 1.7 min on 16 vCPUs (AMD EPYC).", "Together these used 88 vCPU-minutes."]}}